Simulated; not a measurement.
{"formula": "EuHgSn", "space_group": "P6_3mc", "property": "magnetic moments under pressure", "method": {"name": "r²SCAN, from cells of slightly less and more volume with the shape and atoms relaxed, at 0 K", "program": "dft", "known_error": "In our tests of r²SCAN on three strongly magnetic metals, the net moment's fall with pressure was within 12% of the measured one in two of them, but three times too small in YFe₂, and in 29 crystals whose d ln m/d ln V was 1 or more, another meta-GGA found no magnetic order in half, and typically differed by a factor of two in the rest."}, "notes": ["The values leave out spin–orbit coupling.", "The remaining notes are on the crystal's structure and ground state.", "r²SCAN puts Eu's filled 4f levels too high, which narrows the gap of a compound of divalent Eu or closes it, and its volume can be 5% too small.", "r²SCAN can choose the wrong magnetic order in a metal."], "caution": "The crystal's structure or ground state is in some doubt; see the notes after the results.", "structure": {"cell": {"a": 4.919, "c": 7.916}, "sites": [["Eu", "2a", 0, 0, 0], ["Hg", "2b", "1/3", "2/3", 0.1946], ["Sn", "2b", "1/3", "2/3", 0.7841]], "relaxed_in": "r²SCAN", "starting_structure": "a calculated one from the Materials Project"}, "values": {"log_moment_slope_with_log_volume": -0.01, "hydrostatic_bulk_modulus_GPa": 45.4}, "ground_state": {"method": "r²SCAN", "program": "dft", "energy_above_hull_meV_per_atom": 0, "magnetic_order": "ferromagnetic", "kind_of_order_is_decided_in_this_method": false}, "notes_on_the_results": {"notes": ["With 2% less and more volume (steps of 0.02 in ln V), and the shape and atoms relaxed, in the same magnetic order, the pressure changes by +0.95 and −0.86 GPa, which is a bulk modulus of 45.4 GPa. Each 1% of volume changes a by 0.21% and c by 0.58%.", "The integral of the spin density's size, which is 2.39 μB per atom, changes by +0.03% when squeezed and by −0.02% when stretched, so d ln m/d ln V is −0.01. The net moment changes by +0.001 and −0.001 μB per formula unit.", "The remaining notes are on the crystal's structure and ground state.", "Learned potentials relaxed some other structures of this formula and put them higher, and DFT didn't calculate them, so one may still be lower.", "The magnetic order is undecided, since the lowest states are too close to rank with confidence.", "Spin–orbit coupling takes the ground state's density of states at the Fermi level from 0.14 to 0.18 per eV per atom."]}, "run_times": {"this_property": ["r²SCAN relaxation in a fixed cell, 5 runs (6 atoms, 700 k-points, spin-polarised): from 19 s (1 step) to 36 s (3 steps) on 16 vCPUs (AMD EPYC), summing to 2.1 min."]}}